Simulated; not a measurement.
{"formula": "MgCuAl", "space_group": "Fmmm", "property": "plasma frequency and Fermi velocity", "method": {"name": "r²SCAN", "program": "The DFT code and BoltzTraP2 26.3.1", "known_error": "In our tests on 28 metals, its plasma frequencies missed the measured ones by 13% in the median and were mostly too high, most of all in the magnets Fe and FeSn, at 1.7 and 2.6 times the measured."}, "notes": ["BoltzTraP2 interpolated the bands from 381 irreducible k-points. The sums over the Fermi surface are at 300 K, without spin–orbit coupling. The plasma frequency is Drude's, unscreened. All electrons are taken to have one mean free path λ, which isn't calculated. Correlations that make electrons heavier are left out."], "values": {"plasma_frequency_eV": 6.63, "rms_fermi_velocity_1e5_m_per_s": 10.3, "resistivity_times_mean_free_path_1e-16_ohm_m2": 11.9, "lowest_plasma_frequency_eV": 5.54, "highest_plasma_frequency_eV": 7.18, "resistivity_times_mean_free_path_along_best_axis_1e-16_ohm_m2": 9.99, "resistivity_times_mean_free_path_along_worst_axis_1e-16_ohm_m2": 16.4}, "structure": {"cell": {"a": 4.948, "b": 8.373, "c": 9.098}, "sites": [["Mg", "8h", 0, 0.1685, 0], ["Cu", "8f", 0.25, 0.25, 0.25], ["Al", "8i", 0, 0, 0.339]], "relaxed_in": "r²SCAN", "starting_structure": "a calculated one from the Alexandria database"}, "ground_state": {"method": "r²SCAN", "program": "dft", "energy_above_hull_meV_per_atom": 68, "magnetic_order": "none"}, "notes_on_the_results": {"notes": ["The plasma frequency is 7.18 eV along c, 7.06 along b and 5.54 along a, with a root mean square of 6.63. On their own k-mesh, these sums have 0.25 states per eV and atom at the Fermi level.", "The resistivity times λ is 9.99 × 10⁻¹⁶ Ω m² along c, 11.0 along b and 16.4 along a, with a harmonic mean of 11.9.", "The remaining notes are on the crystal's structure and ground state.", "The crystal lies 68 meV per atom above another structure of this formula, one from our own calculations in space group Cmcm."]}, "run_times": {"this_property": ["r²SCAN single point with band energies, 2 runs (6 atoms, 8×8×8 k-mesh): 14 s (bands at 160 k-points) and 19 s (bands at 320 k-points) on 4 vCPUs (Intel Xeon).", "r²SCAN single point with band energies (6 atoms, 8×8×8 k-mesh, bands at 381 k-points): 8 s on 16 vCPUs (Intel Xeon).", "BoltzTraP2, band interpolation and Boltzmann transport, 2 runs (6 atoms, 4 bands): 13 s (160 irreducible k-points) and 15 s (381 irreducible k-points) on 4 vCPUs (AMD EPYC).", "Together these used 6.2 vCPU-minutes."]}}